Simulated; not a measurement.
{"formula": "ScV2Al20", "space_group": "Fd-3m", "property": "electric field gradients and quadrupole couplings", "method": {"name": "r²SCAN", "program": "dft", "known_error": "In our tests on 74 crystals, 83 quadrupole couplings of various elements lay typically 10% from the measured ones, and within 25% four times in five, though small ones can be far off."}, "notes": ["The gradients are for atoms at rest. Vzz is the tensor's principal value of largest size. A coupling is the size of eQVzz/h, for the isotope's tabulated quadrupole moment Q (Stone, IAEA, INDC(NDS)-0833, 2021). A site's number counts its element's sites in the structure's order."], "caution": "Some of these results are doubtful; see the notes after them.", "values": {"sites": {"Sc": {"Vzz_1e21_V_per_m2": 0.0}, "V": {"Vzz_1e21_V_per_m2": -2.61, "asymmetry": 0.0, "isotope": "51V", "quadrupole_coupling_size_MHz": 3.28, "highest_NQR_line_MHz": 0.704}, "Al1": {"Vzz_1e21_V_per_m2": -0.79, "asymmetry": 0.0, "Vzz_axis": "along ⟨111⟩ (towards a neighbouring Sc)", "isotope": "27Al", "quadrupole_coupling_size_MHz": 2.81, "highest_NQR_line_MHz": 0.842}, "Al2": {"Vzz_1e21_V_per_m2": -3.68, "asymmetry": 0.2, "Vzz_axis": "along ⟨110⟩ (towards a neighbouring V)", "isotope": "27Al", "quadrupole_coupling_size_MHz": 13.1, "highest_NQR_line_MHz": 3.88}, "Al3": {"Vzz_1e21_V_per_m2": 1.65, "asymmetry": 0.16, "Vzz_axis": "along ⟨110⟩", "isotope": "27Al", "quadrupole_coupling_size_MHz": 5.85, "highest_NQR_line_MHz": 1.75}}}, "structure": {"origin_choice": 2, "cell": {"a": 14.323}, "sites": [["Sc", "8a", 0.125, 0.125, 0.125], ["V", "16d", 0.5, 0.5, 0.5], ["Al", "16c", 0, 0, 0], ["Al", "48f", 0.4862, 0.125, 0.125], ["Al", "96g", 0.0594, 0.0594, 0.3244]], "relaxed_in": "r²SCAN", "starting_structure": "a measured one from the Crystallography Open Database"}, "ground_state": {"method": "r²SCAN", "program": "dft", "energy_above_hull_meV_per_atom": 17, "magnetic_order": "none"}, "notes_on_the_results": {"notes": ["By Löwdin's projections, Al1's p orbital along the axis of Vzz holds 0.72 electrons, and the two across it 0.62 each on average; Al2's p orbital along the axis of Vzz holds 0.83 electrons, and the two across it 0.66 each on average; Al3's p orbital along the axis of Vzz holds 0.68 electrons, and the two across it 0.75 each on average. These counts move charge from anions to cations, so they compare only between sites with like neighbours, and to about 0.03 electron. In our tests an imbalance of under 0.2 electron followed the gradient poorly.", "At V, a coarser mesh of k-points may change the gradient by up to a quarter, or by 0.04 × 10²¹ V/m² where it is small."]}, "run_times": {"this_property": ["r²SCAN single point with electric field gradients, 2 runs (46 atoms): 7 s (4×4×4 k-mesh) and 9 s (5×5×5 k-mesh) on 16 vCPUs (AMD EPYC).", "r²SCAN single point (46 atoms, 5×5×5 k-mesh): 14 s on 16 vCPUs (AMD EPYC).", "Together these used 8.0 vCPU-minutes."]}}